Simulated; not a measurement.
{"formula": "Cu3Te2", "space_group": "P-42_1m", "property": "plasma frequency and Fermi velocity", "method": {"name": "r²SCAN", "program": "The DFT code and BoltzTraP2 26.3.1", "known_error": "In our tests on 28 metals, its plasma frequencies missed the measured ones by 13% in the median and were mostly too high, most of all in the magnets Fe and FeSn, at 1.7 and 2.6 times the measured."}, "notes": ["BoltzTraP2 interpolated the bands from 110 irreducible k-points. The sums over the Fermi surface are at 300 K, without spin–orbit coupling. The plasma frequency is Drude's, unscreened. All electrons are taken to have one mean free path λ, which isn't calculated. Correlations that make electrons heavier are left out."], "values": {"plasma_frequency_eV": 2.83, "rms_fermi_velocity_1e5_m_per_s": 2.82, "resistivity_times_mean_free_path_1e-16_ohm_m2": 18.9, "lowest_plasma_frequency_eV": 2.59, "highest_plasma_frequency_eV": 2.94, "resistivity_times_mean_free_path_along_best_axis_1e-16_ohm_m2": 17.4, "resistivity_times_mean_free_path_along_worst_axis_1e-16_ohm_m2": 22.9}, "structure": {"cell": {"a": 6.559, "c": 4.749}, "sites": [["Cu", "2a", 0, 0, 0], ["Cu", "4e", 0.1424, 0.6424, 0.2188], ["Te", "4e", 0.2614, 0.7614, 0.7208]], "relaxed_in": "r²SCAN", "starting_structure": "a calculated one from the Alexandria database"}, "ground_state": {"method": "r²SCAN", "program": "dft", "energy_above_hull_meV_per_atom": 12, "magnetic_order": "none"}, "notes_on_the_results": {"notes": ["The plasma frequency is 2.94 eV in the ab plane and 2.59 along c, with a root mean square of 2.83. On their own k-mesh, these sums have 0.79 states per eV and atom at the Fermi level.", "The resistivity times λ is 17.4 × 10⁻¹⁶ Ω m² in the ab plane and 22.9 along c, with a harmonic mean of 18.9.", "The remaining notes are on the crystal's structure and ground state.", "An estimate puts this formula's other structure higher. It rests on a stored DFT result in the DFT code's r²SCAN+rVV10, shifted by a fit to the scale of the DFT code's r²SCAN. Only the shift depends on a structure that a learned potential relaxed."]}, "run_times": {"this_property": ["r²SCAN single point with band energies (10 atoms, 216 k-points, bands at 48 k-points): 32 s on 4 vCPUs (Intel Xeon).", "r²SCAN single point with band energies, 2 runs (10 atoms, 216 k-points): 15 s (bands at 110 k-points) and 37 s (bands at 320 k-points) on 16 vCPUs (AMD EPYC).", "BoltzTraP2, band interpolation and Boltzmann transport, 2 runs (10 atoms): 2 s (3 bands, 48 irreducible k-points) and 2 s (4 bands, 110 irreducible k-points) on 4 vCPUs (AMD EPYC).", "Together these used 16 vCPU-minutes."]}}